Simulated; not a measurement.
{"formula": "BiTeSe", "space_group": "C2/m", "property": "Seebeck coefficient against doping and temperature", "of": {"carriers": "electrons"}, "method": {"name": "Boltzmann equation at a constant relaxation time, on HSE06's bands with spin–orbit coupling, as our own script fitted them to its levels and r²SCAN's", "program": "The DFT code and BoltzTraP2 26.3.1", "known_error": "In our tests on 16 doped crystals with gaps under 1 eV in r²SCAN, it missed 66 measured coefficients by 20 μV/K in the median, and nine in ten by under 70."}, "notes": ["BoltzTraP2 interpolated the bands from 655 k-points that symmetry leaves distinct, and misses further points near the edges by about 4 meV.", "The undoped values hang on the gap, and the coefficient above all on the assumption that electrons and holes have the same relaxation time. At 300 K they hold only for a perfect crystal, since a real one's defects can outnumber so few carriers.", "Each mass is that of one parabolic band with as many electrons and the same conductivity or Seebeck coefficient. Those are of the electrons alone, and count the undoped crystal's own among them.", "The values without an axis are for grains of all orientations side by side. In so low a symmetry the axes are the conductivity's principal ones, which are found anew at each doping and temperature.", "While one sign of carrier conducts, the coefficient depends on how the relaxation time changes with energy, and not on its length. The second set of values has scattering in proportion to the density of states, which in doped crystals missed measurements by more, nearly always falling short, and sometimes had the wrong sign.", "Doping only moves the Fermi level in the static crystal's bands, which is crude at 10²¹ per cm³. Phonon drag and polarons are left out, and whether the crystal can be so doped or so heated isn't calculated.", "The remaining notes are on the crystal's structure and ground state.", "The ground state's two gaps alone don't show whether spin–orbit coupling has inverted the bands.", "Without spin–orbit coupling, the gap in r²SCAN+rVV10 of a compound of Pb, Bi or Po can be far wider than the real one, as it is in PbTe and Bi₂Te₃.", "With spin–orbit coupling a gap in r²SCAN+rVV10 is usually too narrow, unless the bands are inverted, so it needn't be nearer the real one than the gap without."], "caution": "Some of these results are doubtful; see the notes after them.", "values": {"net_doping_per_cm3": [1e+18, 1e+19, 1e+20, 1e+21], "seebeck_coefficient_microvolt_per_K": {"300 K": [-395, -212, -74, -53], "600 K": [-57, -304, -168, -102], "900 K": [55, -98, -241, -137]}, "seebeck_coefficient_with_scattering_by_density_of_states_microvolt_per_K": {"300 K": [-299, -136, -20, -27], "600 K": [-81, -213, -66, -42], "900 K": [4, -83, -114, -65]}, "seebeck_coefficient_by_axis_microvolt_per_K": {"best conducting": {"300 K": [-398, -214, -64, -66], "600 K": [83, -294, -131, -128], "900 K": [72, -94, -300, -164]}, "second": {"300 K": [-393, -210, -85, -28], "600 K": [-217, -320, -216, -54], "900 K": [-3, -133, -185, -80]}, "third": {"300 K": [-384, -210, -86, -32], "600 K": [-46, -303, -159, -55], "900 K": [130, -19, -195, -75]}}, "conductivity_over_relaxation_time_1e18_per_ohm_m_s": {"300 K": [0.1, 0.93, 7.2, 41], "600 K": [0.22, 0.76, 6.2, 43], "900 K": [1.3, 1.4, 5.6, 44]}, "conductivity_over_relaxation_time_by_axis_1e18_per_ohm_m_s": {"best conducting": {"300 K": [0.16, 1.5, 12, 78], "600 K": [0.3, 1.2, 8.9, 84], "900 K": [2.0, 2.0, 7.9, 90]}, "second": {"300 K": [0.099, 0.92, 7.0, 33], "600 K": [0.27, 0.8, 7.2, 32], "900 K": [1.4, 1.6, 6.7, 30]}, "third": {"300 K": [0.039, 0.35, 2.9, 14], "600 K": [0.1, 0.32, 2.6, 12], "900 K": [0.61, 0.61, 2.1, 11]}}, "undoped_seebeck_coefficient_microvolt_per_K": {"300 K": 173, "600 K": 119, "900 K": 73}, "undoped_seebeck_coefficient_with_scattering_by_density_of_states_microvolt_per_K": {"300 K": 204, "600 K": 44, "900 K": 15}, "undoped_seebeck_coefficient_by_axis_microvolt_per_K": {"best conducting": {"300 K": 482, "600 K": 253, "900 K": 90}, "second": {"300 K": -251, "600 K": -72, "900 K": 15}, "third": {"300 K": -58, "600 K": 100, "900 K": 147}}, "undoped_conductivity_over_relaxation_time_1e18_per_ohm_m_s": {"300 K": 0.0025, "600 K": 0.22, "900 K": 1.3}, "undoped_conductivity_over_relaxation_time_by_axis_1e18_per_ohm_m_s": {"best conducting": {"300 K": 0.0041, "600 K": 0.34, "900 K": 2.0}, "second": {"300 K": 0.0024, "600 K": 0.23, "900 K": 1.4}, "third": {"300 K": 0.001, "600 K": 0.099, "900 K": 0.61}}, "undoped_carriers_of_each_sign_per_cm3": {"300 K": 9900000000000000.0, "600 K": 1.2e+18, "900 K": 9.4e+18}, "fermi_level_above_the_conduction_band_bottom_eV": {"300 K": [-0.05, 0.02, 0.14, 0.34], "600 K": [-0.14, -0.05, 0.1, 0.33], "900 K": [-0.15, -0.11, 0.05, 0.31]}, "conductivity_mass_in_electron_masses": {"300 K": [0.28, 0.3, 0.39, 0.68], "600 K": [0.37, 0.38, 0.45, 0.66], "900 K": [0.47, 0.47, 0.52, 0.64]}, "seebeck_mass_in_electron_masses": {"300 K": [0.46, 0.49, 0.55, 1.8], "600 K": [0.61, 0.62, 0.78, 1.9], "900 K": [0.91, 0.92, 1.1, 1.8]}, "highest_power_factor_over_relaxation_time_1e10_W_per_m_K2_s": {"300 K": 11, "600 K": 45, "900 K": 82}, "doping_at_that_power_factor_per_cm3": {"300 K": 1e+21, "600 K": 1e+21, "900 K": 1e+21}, "seebeck_coefficient_at_that_power_factor_microvolt_per_K": {"300 K": -53, "600 K": -102, "900 K": -137}, "with_a_coefficient_of_at_least_100_microvolt_per_K": {"highest_power_factor_over_relaxation_time_1e10_W_per_m_K2_s": {"300 K": 4.8}, "doping_at_that_power_factor_per_cm3": {"300 K": 3e+19}, "seebeck_coefficient_at_that_power_factor_microvolt_per_K": {"300 K": -143}}, "gap_of_these_bands_eV": 0.33}, "structure": {"cell": {"a": 15.95, "b": 4.333, "c": 5.95, "beta": 106.44}, "sites": [["Bi", "4i", 0.1621, 0, 0.2492], ["Te", "4i", 0.4809, 0, 0.7525], ["Se", "4i", 0.2086, 0, 0.7227]], "relaxed_in": "r²SCAN+rVV10", "starting_structure": "a calculated one from the Alexandria database"}, "ground_state": {"method": "r²SCAN+rVV10", "program": "dft", "energy_above_hull_meV_per_atom": 52, "magnetic_order": "none"}, "notes_on_the_results": {"notes": ["The bands are r²SCAN's, corrected by a fit to HSE06's own levels at 54 k-points. Near the edges the fit misses a point that is left out of it by about 8 meV, on average.", "The bands have a gap of 0.33 eV, against a gap of 0.24 eV in r²SCAN with spin–orbit coupling. HSE06 was made self-consistent on a thin k-mesh, which can widen a narrow gap by about 0.05 eV.", "Within 0.3 eV of their bottom, the conduction bands have minima at a point near k = (0.69, 0, −0.39) (2 valleys) and at a point near k = (0.14, 0.21, −0.47) (2 valleys, 0.25 eV higher). Here k is in the reciprocal axes of the conventional cell. Valleys with a barrier of under 15 meV between them count as one.", "The undoped crystal's own electrons and holes change the coefficient by 10 μV/K or more up to 10¹⁹ per cm³ at 600 K and up to 10²⁰ at 900 K, and the second set's often at heavier doping and lower temperature too. Those values, of which some even have their sign reversed, hang on the gap, and on giving electrons and holes the same relaxation time.", "The highest power factor is sought among the dopings of 10¹⁷ to 10²¹ per cm³ that give the coefficient the carriers' own sign, and leave the Fermi level within 0.5 eV of the gap. At 300, 600 and 900 K it is still rising at one of those limits. At 300 K its coefficient is under 100 μV/K in size, so the carriers' own conduction of heat would leave a poor thermoelectric."]}, "run_times": {"this_property": ["r²SCAN single point, 2 runs (6 atoms): 4 s (48 k-points) and 12 s (200 k-points) on 4 vCPUs (AMD EPYC).", "r²SCAN single point with band energies (6 atoms, 120 k-points, bands at 184 k-points): 9 s on 16 vCPUs (AMD EPYC).", "r²SCAN single point with band energies, 4 runs (6 atoms, 120 k-points): from 11 s (bands at 30 k-points) to 15 s (bands at 71 k-points) on 4 vCPUs (AMD EPYC), summing to 52 s.", "r²SCAN+SOC single point with band energies, 9 runs (6 atoms, 120 k-points): from 6 s (bands at 12 k-points) to 35 s (bands at 129 k-points) on 16 vCPUs, summing to 3.2 min.", "Gaussian-process model of a hybrid's correction to the bands, 4 runs: 2 to 4 s each on 4 vCPUs (Intel Xeon), summing to 10 s.", "HSE06+SOC single point with band energies, 3 runs (6 atoms, 30 k-points, light settings): from 55 s (bands at 12 k-points) to 2.4 min (bands at 18 k-points) on 16 vCPUs, summing to 4.5 min.", "BoltzTraP2, band interpolation and Boltzmann transport (6 atoms, 5 bands, 655 irreducible k-points): 30 s on 4 vCPUs (Intel Xeon).", "BoltzTraP2, band interpolation and search for valleys (6 atoms, 5 bands, 655 irreducible k-points): 27 s on 4 vCPUs (Intel Xeon).", "Together these used 2.2 vCPU-hours."]}}